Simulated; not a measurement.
{"formula": "MnRh2Zn", "space_group": "Fm-3m", "property": "altermagnetism and spin splitting", "method": {"name": "r²SCAN", "program": "dft", "known_error": "Its classing of a given order agreed with a second analysis for all 137 antiferromagnets in our tests, so it is as sure as the calculated order and structure."}, "notes": ["In the calculated order, spins are opposed in half of the Mn–Mn pairs at 4.24 Å and in all at 6.00 Å. The real crystal's pattern can be another.", "The remaining notes are on the crystal's structure and ground state.", "r²SCAN can give a metal moments that are too large, or that the real one lacks, and can choose the wrong order."], "caution": "The crystal's structure or ground state is in some doubt; see the notes after the results.", "structure": {"cell": {"a": 6.003}, "sites": [["Mn", "4a", 0, 0, 0], ["Rh", "8c", 0.25, 0.25, 0.25], ["Zn", "4b", 0.5, 0.5, 0.5]], "relaxed_in": "r²SCAN", "starting_structure": "a calculated one from the Open Quantum Materials Database"}, "values": {"is_altermagnet": false, "largest_spin_moment_within_a_sphere_μB": 3.74}, "ground_state": {"method": "r²SCAN", "program": "dft", "energy_above_hull_meV_per_atom": 0, "magnetic_order": "antiferromagnetic"}, "notes_on_the_results": {"notes": ["It isn't an altermagnet, since a translation takes one spin's atoms to the other's, which makes the two spins' bands the same at every k-point. None of the orders that were searched is one.", "The remaining notes are on the crystal's structure and ground state.", "In its magnetic order, a distortion strains the crystal by up to 0.2%, which is averaged out in the structure that is given."]}}